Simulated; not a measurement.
{"formula": "Ta2V3Mn", "space_group": "R-3m", "property": "electric field gradients and quadrupole couplings", "method": {"name": "r²SCAN", "program": "dft", "known_error": "In our tests on 74 crystals, 83 quadrupole couplings of various elements lay typically 10% from the measured ones, and within 25% four times in five, though small ones can be far off."}, "notes": ["The gradients are for atoms at rest. Vzz is the tensor's principal value of largest size. A coupling is the size of eQVzz/h, for the isotope's tabulated quadrupole moment Q (Stone, IAEA, INDC(NDS)-0833, 2021).", "Spin–orbit coupling is left out, which can move the gradients at and beside Ta. In our tests it moved some heavy elements' by next to nothing, and Bi's in Bi₂Se₃ by over half."], "caution": "Some of these results are doubtful; see the notes after them.", "structure": {"cell": {"a": 5.017, "c": 11.906}, "sites": [["Ta", "6c", 0, 0, 0.3746], ["V", "9d", 0.5, 0, 0.5], ["Mn", "3a", 0, 0, 0]], "relaxed_in": "r²SCAN", "starting_structure": "a calculated one from the Materials Project"}, "values": {"sites": {"Ta": {"Vzz_1e21_V_per_m2": -7.93, "asymmetry": 0.0, "isotope": "181Ta", "quadrupole_coupling_size_MHz": 608, "highest_NQR_line_MHz": 130}, "V": {"Vzz_1e21_V_per_m2": -0.79, "asymmetry": 0.19, "Vzz_axis": "at 62° to its shortest bond (to Mn)", "isotope": "51V", "quadrupole_coupling_size_MHz": 0.993, "highest_NQR_line_MHz": 0.212}, "Mn": {"Vzz_1e21_V_per_m2": -1.26, "asymmetry": 0.0, "isotope": "55Mn", "quadrupole_coupling_size_MHz": 10.1, "highest_NQR_line_MHz": 3.02}}}, "ground_state": {"method": "r²SCAN", "program": "dft", "energy_above_hull_meV_per_atom": 0, "magnetic_order": "none"}, "notes_on_the_results": {"notes": ["By Löwdin's projections, V's d orbitals hold 4.01 electrons, and dxy + dx²−y² − (dxz + dyz)/2 − dz² is +0.06, with z along the axis of Vzz. These counts move charge from anions to cations, so they compare only between sites with like neighbours, and to about 0.03 electron. A positive imbalance makes Vzz more positive, but uneven p orbitals, which aren't counted, often outweigh it.", "At Ta and Mn, a coarser mesh of k-points may change the gradient by up to a quarter, or by 0.04 × 10²¹ V/m² where it is small."]}, "run_times": {"this_property": ["r²SCAN single point with electric field gradients (6 atoms, 17×17×17 k-mesh): 13 s on 16 vCPUs (AMD EPYC).", "r²SCAN single point with electric field gradients (6 atoms, 13×13×13 k-mesh): 22 s on 4 vCPUs (AMD EPYC).", "r²SCAN single point (6 atoms, 10×10×10 k-mesh): 15 s on 4 vCPUs (AMD EPYC).", "Together these used 5.9 vCPU-minutes."]}}